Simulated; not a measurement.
{"formula": "La2NiPdC", "space_group": "P4/mmm", "property": "orbital make-up of the electronic states", "method": {"name": "r²SCAN, with Löwdin's projections of the states", "program": "our DFT code", "known_error": "In our tests on 61 crystals, our DFT code and VASP agreed within 0.05 eV on a centre and 1 point on a share nine times in ten, but another choice of orbitals often changes a share by 10 to 60% of itself, and typically moves a centre by 0.1 eV, or by 0.3 for an early metal's d and 0.7 for a metal's p."}, "notes": ["Our DFT code projects the states on free atoms' orbitals, made orthogonal by Löwdin's method, and our own script averages over energy, so counts and shares are approximate.", "A shell's centre is the mean energy of the middle 80% of its filled states, over all its element's atoms, and its marks are the means around their 10% and 90% points. Its count includes its share of the bonds, so a formally empty shell has one too.", "Energies are from the Fermi level, and states are counted down to −12 eV, or −17 for La 5d and C 2p. A shell may have gaps between its marks, so its centre is a mean and needn't be a level. Weight in a distant band can pull a mark far out, and the centre too.", "Densities of states are of both spins, and are converged to about 5%, except beside narrow peaks and in dips. Those at the Fermi level are averaged over about 0.1 eV, so beside a steep edge they take in its tail.", "The rest of the states lies in shells that aren't named, such as most elements' outer s, or in no orbital, as between the atoms. Most metals' empty p shells aren't projected on, so their neighbours' counts and shares take in part of that weight.", "The d shell of La is wide enough to take in part of the neighbours' states, so its weight in the filled states and at the Fermi level can be too high.", "The f shell of La is empty in the free atom, so its count is mixed in from other states, and its weight in the filled states and at the Fermi level depends much on the projection."], "values": {"filled_shells": {"La 5d": {"electrons_per_atom": 2.0, "centre_eV": -2.4, "lower_mark_eV": -5.9, "upper_mark_eV": -0.4}, "La 4f": {"electrons_per_atom": 0.2, "centre_eV": -2.12, "lower_mark_eV": -4.5, "upper_mark_eV": -0.4}, "Ni 3d": {"electrons_per_atom": 8.6, "centre_eV": -2.47, "lower_mark_eV": -4.2, "upper_mark_eV": -1.3}, "Pd 4d": {"electrons_per_atom": 9.3, "centre_eV": -3.06, "lower_mark_eV": -3.5, "upper_mark_eV": -2.2}, "C 2p": {"electrons_per_atom": 3.3, "centre_eV": -3.1, "lower_mark_eV": -5.3, "upper_mark_eV": -0.9}}, "states_at_the_fermi_level_per_eV_per_atom": 0.44, "mean_states_per_eV_per_atom_in_ranges_from_the_fermi_level": {"−1.5 to 0 eV": 0.52, "−0.3 to 0 eV": 0.46, "0 to 0.3 eV": 0.44, "0 to 1.5 eV": 0.85}, "shares_at_the_fermi_level_percent": {"La 5d": 45, "Ni 3d": 21, "C 2p": 9, "La 4f": 4, "Pd 4d": 4, "the rest": 16}, "states_at_the_fermi_level_per_eV_per_atom_of_its_element": {"La 5d": 0.49, "La 4f": 0.049, "Ni 3d": 0.46, "Pd 4d": 0.092, "C 2p": 0.2}}, "structure": {"cell": {"a": 5.325, "c": 3.617}, "sites": [["La", "2e", 0, 0.5, 0.5], ["Ni", "1a", 0, 0, 0], ["Pd", "1c", 0.5, 0.5, 0], ["C", "1b", 0, 0, 0.5]], "relaxed_in": "r²SCAN", "starting_structure": "a calculated one from the Alexandria database"}, "ground_state": {"method": "r²SCAN", "program": "our DFT code", "energy_above_hull_meV_per_atom": 37, "magnetic_order": "none"}, "notes_on_the_results": {"notes": ["Within 1.5 eV of the Fermi level the density of states, per eV and atom and averaged over about 0.1 eV, is highest (1.22) at +0.65 eV. Within 1.5 eV of the Fermi level it is lowest (0.42) at +0.15 eV."]}, "run_times": {"this_property": ["Our DFT code, r²SCAN single point with density of states (5 atoms, 490 k-points, 3,042-point k-mesh for the density of states): 28 s on 4 vCPUs (AMD EPYC)."]}}